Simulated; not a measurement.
{"formula": "YPSe3S", "space_group": "P-1", "property": "spin–orbit splittings at the band edges", "method": {"name": "r²SCAN with spin–orbit coupling", "program": "dft", "known_error": "In our tests on 11 semiconductors with no atom heavier than tellurium, r²SCAN's split-off energies were typically 5% under the measured ones (in Carrier and Wei, arXiv:cond-mat/0403409), while its gaps are usually too narrow, and its spin splittings have had only one test against measurement (Sakano et al., arXiv:1205.3005)."}, "notes": ["The bands, and so the gap, were made self-consistent with spin–orbit coupling, with no atom moved.", "The crystal has an inversion, which with time reversal keeps every level twofold, so no band's spins are split.", "Coordinates of k are in the reciprocal axes of the conventional cell.", "The remaining notes are on the crystal's structure and ground state.", "The gap in r²SCAN+rVV10 is typically 20 to 30% too narrow, by our tests."], "structure": {"cell": {"a": 6.57, "b": 6.746, "c": 7.033, "alpha": 87.66, "beta": 87.79, "gamma": 84.62}, "sites": [["Y", "2i", 0.2059, 0.2075, 0.0619], ["P", "2i", 0.2987, 0.7579, 0.7956], ["Se", "2i", 0.104, 0.5129, 0.7518], ["Se", "2i", 0.3791, 0.7676, 0.1005], ["Se", "2i", 0.4315, 0.2573, 0.3902], ["S", "2i", 0.0945, 0.0055, 0.7461]], "relaxed_in": "r²SCAN+rVV10", "starting_structure": "a calculated one from the Open Quantum Materials Database"}, "values": {"r²SCAN_gap_without_the_coupling_eV": 1.63, "r²SCAN_gap_with_the_coupling_eV": 1.62, "valence_top_at": "near k = (−0.44, 0.02, 0.17)", "conduction_bottom_at": "near k = (0.1, 0.02, 0.31)", "valence_spin_splitting_meV": 0, "valence_spin_splitting_coefficient_α_eV_Å": 0, "conduction_spin_splitting_meV": 0, "conduction_spin_splitting_coefficient_α_eV_Å": 0}, "ground_state": {"method": "r²SCAN+rVV10", "program": "dft", "energy_above_hull_meV_per_atom": 1, "magnetic_order": "none"}, "notes_on_the_results": {"notes": ["Without the coupling, neither edge is a threefold level that lies clear of the other bands, so no split-off energy is given."]}, "run_times": {"this_property": ["r²SCAN single point (12 atoms, 36 k-points): 18 s on 4 vCPUs (Intel Xeon).", "r²SCAN single point (12 atoms, 144 k-points): 14 s on 16 vCPUs (AMD EPYC).", "r²SCAN single point with band energies, 2 runs (12 atoms, 36 k-points): 16 s (bands at 126 k-points) and 19 s (bands at 95 k-points) on 16 vCPUs.", "r²SCAN single point with band energies (12 atoms, 36 k-points, bands at 30 k-points): 18 s on 4 vCPUs (AMD EPYC).", "r²SCAN+SOC single point with band energies (12 atoms, 36 k-points, with a search for the band edges over many further k-points): 26 s on 16 vCPUs (AMD EPYC).", "Together these used 22 vCPU-minutes."]}}